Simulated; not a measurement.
{"formula": "PdPtZnIn", "space_group": "F-43m", "property": "orbital make-up of the electronic states", "method": {"name": "r²SCAN, with Löwdin's projections of the states", "program": "our DFT code", "known_error": "In our tests on 61 crystals, our DFT code and VASP agreed within 0.05 eV on a centre and 1 point on a share nine times in ten, but another choice of orbitals often changes a share by 10 to 60% of itself, and typically moves a centre by 0.1 eV, or by 0.3 for an early metal's d and 0.7 for a metal's p."}, "notes": ["Our DFT code projects the states on free atoms' orbitals, made orthogonal by Löwdin's method, and our own script averages over energy, so counts and shares are approximate.", "A shell's centre is the mean energy of the middle 80% of its filled states, over all its element's atoms, and its marks are the means around their 10% and 90% points. Its count includes its share of the bonds, so a formally empty shell has one too.", "In our tests against measurement (in arXiv:1505.05245 and arXiv:2007.11150), r²SCAN put the d states of Zn and Cd 1.6 to 3.2 eV too high.", "Energies are from the Fermi level, and states are counted down to −12 eV, or −17 for Zn 3d, In 5s and In 5p. A shell may have gaps between its marks, so its centre is a mean and needn't be a level. Weight in a distant band can pull a mark far out, and the centre too.", "Densities of states are of both spins, and are converged to about 5%, except beside narrow peaks and in dips. Those at the Fermi level are averaged over about 0.1 eV, so beside a steep edge they take in its tail.", "The rest of the states lies in shells that aren't named, such as most elements' outer s, or in no orbital, as between the atoms. Most metals' empty p shells aren't projected on, so their neighbours' counts and shares take in part of that weight.", "These states are calculated without spin–orbit coupling, which would split In 5p and Pt 5d."], "values": {"filled_shells": {"Pd 4d": {"electrons_per_atom": 9.5, "centre_eV": -3.22, "lower_mark_eV": -5.1, "upper_mark_eV": -1.8}, "Pt 5d": {"electrons_per_atom": 9.2, "centre_eV": -3.45, "lower_mark_eV": -5.4, "upper_mark_eV": -1.9}, "Zn 3d": {"electrons_per_atom": 10.0, "centre_eV": -7.59, "lower_mark_eV": -7.8, "upper_mark_eV": -6.9}, "In 5s": {"electrons_per_atom": 1.2, "centre_eV": -6.91, "lower_mark_eV": -9.1, "upper_mark_eV": -2.3}, "In 5p": {"electrons_per_atom": 2.5, "centre_eV": -4.1, "lower_mark_eV": -7.5, "upper_mark_eV": -0.6}}, "states_at_the_fermi_level_per_eV_per_atom": 0.35, "mean_states_per_eV_per_atom_in_ranges_from_the_fermi_level": {"−1.5 to 0 eV": 0.33, "−0.3 to 0 eV": 0.38, "0 to 0.3 eV": 0.33, "0 to 1.5 eV": 0.28}, "shares_at_the_fermi_level_percent": {"In 5p": 31, "Pt 5d": 21, "Pd 4d": 19, "In 5s": 5, "Zn 3d": 1, "the rest": 24}, "states_at_the_fermi_level_per_eV_per_atom_of_its_element": {"Pd 4d": 0.26, "Pt 5d": 0.29, "Zn 3d": 0.008, "In 5s": 0.073, "In 5p": 0.43}}, "structure": {"cell": {"a": 6.333}, "sites": [["Pd", "4a", 0, 0, 0], ["Pt", "4b", 0.5, 0.5, 0.5], ["Zn", "4c", 0.25, 0.25, 0.25], ["In", "4d", 0.75, 0.75, 0.75]], "relaxed_in": "r²SCAN", "starting_structure": "a calculated one from the Alexandria database"}, "ground_state": {"method": "r²SCAN", "program": "our DFT code", "energy_above_hull_meV_per_atom": 62, "magnetic_order": "none"}, "notes_on_the_results": {"notes": ["Within 1.5 eV of the Fermi level the density of states, per eV and atom and averaged over about 0.1 eV, is highest (0.45) at −0.50 eV. Within 1.5 eV of the Fermi level it is lowest (0.15) at −1.20 eV."]}, "run_times": {"this_property": ["Our DFT code, r²SCAN single point with density of states (4 atoms, 10×10×10 k-mesh, 18×18×18 k-mesh for the density of states): 14 s on 4 vCPUs (AMD EPYC)."]}}